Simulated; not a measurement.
{"formula": "Sc6IrZn5", "space_group": "Cmmm", "property": "orbital make-up of the electronic states", "method": {"name": "r²SCAN, with Löwdin's projections of the states", "program": "our DFT code", "known_error": "In our tests on 61 crystals, our DFT code and VASP agreed within 0.05 eV on a centre and 1 point on a share nine times in ten, but another choice of orbitals often changes a share by 10 to 60% of itself, and typically moves a centre by 0.1 eV, or by 0.3 for an early metal's d and 0.7 for a metal's p."}, "notes": ["Our DFT code projects the states on free atoms' orbitals, made orthogonal by Löwdin's method, and our own script averages over energy, so counts and shares are approximate.", "A shell's centre is the mean energy of the middle 80% of its filled states, over all its element's atoms, and its marks are the means around their 10% and 90% points. Its count includes its share of the bonds, so a formally empty shell has one too.", "In our tests against measurement (in arXiv:1505.05245 and arXiv:2007.11150), r²SCAN put the d states of Zn and Cd 1.6 to 3.2 eV too high.", "Energies are from the Fermi level, and states are counted down to −12 eV, or −17 for Sc 3d and Zn 3d. A shell may have gaps between its marks, so its centre is a mean and needn't be a level. Weight in a distant band can pull a mark far out, and the centre too.", "Densities of states are of both spins, and are converged to about 5%, except beside narrow peaks and in dips. Those at the Fermi level are averaged over about 0.1 eV, so beside a steep edge they take in its tail.", "The rest of the states lies in shells that aren't named, such as most elements' outer s, or in no orbital, as between the atoms. Most metals' empty p shells aren't projected on, so their neighbours' counts and shares take in part of that weight.", "The d shell of Sc is wide enough to take in part of the neighbours' states, so its weight in the filled states and at the Fermi level can be too high.", "These states are calculated without spin–orbit coupling, which would split Ir 5d."], "values": {"filled_shells": {"Sc 3d": {"electrons_per_atom": 2.1, "centre_eV": -1.81, "lower_mark_eV": -4.7, "upper_mark_eV": -0.3}, "Ir 5d": {"electrons_per_atom": 8.1, "centre_eV": -2.94, "lower_mark_eV": -3.7, "upper_mark_eV": -2.0}, "Zn 3d": {"electrons_per_atom": 9.9, "centre_eV": -7.29, "lower_mark_eV": -7.4, "upper_mark_eV": -7.1}}, "states_at_the_fermi_level_per_eV_per_atom": 0.56, "mean_states_per_eV_per_atom_in_ranges_from_the_fermi_level": {"−1.5 to 0 eV": 0.62, "−0.3 to 0 eV": 0.6, "0 to 0.3 eV": 0.61, "0 to 1.5 eV": 0.8}, "shares_at_the_fermi_level_percent": {"Sc 3d": 71, "Ir 5d": 2, "Zn 3d": 1, "the rest": 26}, "states_at_the_fermi_level_per_eV_per_atom_of_its_element": {"Sc 3d": 0.79, "Ir 5d": 0.12, "Zn 3d": 0.015}}, "structure": {"cell": {"a": 4.657, "b": 13.949, "c": 6.676}, "sites": [["Sc", "4k", 0, 0, 0.242], ["Sc", "8n", 0, 0.3373, 0.2459], ["Ir", "2b", 0.5, 0, 0], ["Zn", "2c", 0.5, 0, 0.5], ["Zn", "4i", 0, 0.1693, 0], ["Zn", "4j", 0, 0.1678, 0.5]], "relaxed_in": "r²SCAN", "starting_structure": "a calculated one from the Alexandria database"}, "ground_state": {"method": "r²SCAN", "program": "our DFT code", "energy_above_hull_meV_per_atom": 0, "magnetic_order": "none"}, "notes_on_the_results": {"notes": ["Within 1.5 eV of the Fermi level the density of states, per eV and atom and averaged over about 0.1 eV, is highest (1.82) at +1.30 eV. Within 1.5 eV of the Fermi level it is lowest (0.33) at +0.80 eV."]}, "run_times": {"this_property": ["Our DFT code, r²SCAN single point with density of states (12 atoms, 384 k-points, 2,250-point k-mesh for the density of states): 48 s on 16 vCPUs (AMD EPYC)."]}}